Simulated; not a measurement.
{"formula": "LiCuMnCl4", "space_group": "Imma", "property": "orbital make-up of the electronic states", "method": {"name": "r²SCAN+U (U = 1.7 eV on Mn), with Löwdin's projections of the states", "program": "our DFT code", "known_error": "In our tests on eleven compounds of Cr to Ni, VASP's U, which acts on other orbitals than our DFT code's, gave the d states 1 to 9 points more of the valence edge, in one made the lowest empty state another band's, and moved the d states' centre up by up to 0.4 eV and the anion's p down by up to 0.6 in the five where those were compared, while another choice of orbitals often changes a share by 10 to 60% of itself."}, "notes": ["Our DFT code projects the states on free atoms' orbitals, made orthogonal by Löwdin's method, and our own script averages over energy, so counts and shares are approximate.", "A shell's centre is the mean energy of the middle 80% of its filled states, over all its element's atoms, and its marks are the means around their 10% and 90% points. Its count includes its share of the bonds, so a formally empty shell has one too.", "Energies are from the valence-band top, and states are counted down to −12 eV, or −17 for Cl 3p. A shell may have gaps between its marks, so its centre is a mean and needn't be a level. Weight in a distant band can pull a mark far out, and the centre too.", "The U lowers the filled states of the shell that it acts on and raises the empty ones, so these figures depend on its size.", "The shares of the highest filled and the lowest empty state are means over any states that are degenerate with them. Those within 0.3 eV can differ, since a flatter band nearby can outweigh that state.", "The rest of the states lies in shells that aren't named, such as most elements' outer s, or in no orbital, as between the atoms. Most metals' empty p shells aren't projected on, so their neighbours' counts and shares take in part of that weight.", "The remaining notes are on the crystal's structure and ground state.", "r²SCAN binds monovalent Cu in halides too weakly against divalent Cu and the metal, by 0.3 to 0.5 eV for each Cu atom in our tests against measurement. So it makes the real CuCl, CuBr and CuI unstable, and halides with less Cu too stable.", "In our tests on five chlorides and bromides, the gap in r²SCAN with a U was up to 1.5 eV too narrow.", "r²SCAN+U can choose the wrong magnetic order, or give one to a crystal that really has none."], "values": {"filled_shells": {"Cu 3d": {"electrons_per_atom": 9.9, "centre_eV": -0.43, "lower_mark_eV": -2.2, "upper_mark_eV": -0.1}, "Mn 3d": {"electrons_per_atom": 5.2, "centre_eV": -4.29, "lower_mark_eV": -5.7, "upper_mark_eV": -2.2}, "Cl 3p": {"electrons_per_atom": 5.7, "centre_eV": -4.21, "lower_mark_eV": -5.7, "upper_mark_eV": -2.4}}, "shares_within_0.3_eV_of_the_valence_band_top_percent": {"Cu 3d": 83, "Cl 3p": 14, "Mn 3d": 1, "the rest": 2}, "shares_within_0.3_eV_of_the_conduction_band_bottom_percent": {"Mn 3d": 82, "Cl 3p": 2, "Cu 3d": 1, "the rest": 15}, "shares_of_the_highest_filled_state_percent": {"Cu 3d": 76, "Cl 3p": 20, "Mn 3d": 3, "the rest": 2}, "shares_of_the_lowest_empty_state_percent": {"Mn 3d": 64, "Cl 3p": 1, "the rest": 35}}, "structure": {"cell": {"a": 7.256, "b": 7.433, "c": 10.344}, "sites": [["Li", "4c", 0.25, 0.25, 0.25], ["Cu", "4e", 0, 0.25, 0.6423], ["Mn", "4a", 0, 0, 0], ["Cl", "8h", 0, 0.0133, 0.2423], ["Cl", "8i", 0.2439, 0.25, 1.0004]], "relaxed_in": "r²SCAN+U (U = 1.7 eV on Mn)", "starting_structure": "a calculated one, made by putting other elements into a structure from the Materials Project or the Crystallography Open Database and relaxing it with the learned potential PET-OMat"}, "ground_state": {"method": "r²SCAN+U", "program": "our DFT code", "energy_above_hull_meV_per_atom": 14, "magnetic_order": "antiferromagnetic"}, "run_times": {"this_property": ["Our DFT code, r²SCAN+U single point with density of states (28 atoms, 48 k-points, 384-point k-mesh for the density of states, spin-polarised): 2.3 min on 16 vCPUs (Intel Xeon)."]}}